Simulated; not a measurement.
{"formula": "Li3Ce3PaSe8", "space_group": "R-3m", "property": "magnetic ground state among collinear orders", "method": {"name": "r²SCAN+rVV10", "program": "dft", "known_error": "On compounds of Ce, Yb and the actinides in our tests, it told rightly whether a magnet has a net moment or is an antiferromagnet in 29 of 41, and gave moments to 30 of 43 that have no magnetic order. Its competing phases and elements may have used any of our builds. Put on one zero, their energies agreed within 0.13 meV per atom in nine of ten, but about one magnetic run in fifty ended in another state."}, "notes": ["The moments are spins alone, and a site's is that within a sphere whose radius is about 0.4 of its atom's shortest bond.", "The values with spin–orbit coupling rest on a further run, with no atom moved and the spins started along c. All the others leave it out. A small change in Ce's spin doesn't show that the coupling matters little.", "Few compounds of Pa have been made, so a missing competing phase is likelier than usual.", "r²SCAN leaves the 4f electron of trivalent Ce at the Fermi level, which can make an insulator a metal. A partly filled 4f shell has several states in r²SCAN, and a calculation can end in one that is up to 0.1 eV per atom above the lowest.", "A partly filled 5f shell has several states in r²SCAN, and a calculation can end in one that is up to 0.1 eV per atom above the lowest, with another gap and another ranking of the magnetic orders.", "The moments on protactinium are the spins alone, without the orbital moment, which opposes the spin and is usually as large or larger. The real moments on protactinium, and their order, may be quite different, or they may vanish.", "r²SCAN puts the filled 5f levels of protactinium too high and the empty ones too low, so the real gap may be much wider than r²SCAN's.", "With spin–orbit coupling a gap in r²SCAN+rVV10 is usually too narrow, so it needn't be nearer the real one than the gap without.", "The moment on Ce is the spin alone, without the orbital moment, which opposes the spin and is usually larger."], "caution": "Some of these results are doubtful; see the notes after them.", "values": {"magnetic_order": "ferromagnetic", "kind_of_order_is_decided_in_this_method": false, "net_moment_μB_per_formula_unit": 4.0, "magnetisation_T": 0.12, "site_moments_μB": {"Ce": 1.01, "Pa": 0.93}, "with_spin_orbit": {"sizes_of_spin_moments_μB": {"Ce": 1.0, "Pa": 0.83}, "net_spin_moment_μB_per_formula_unit": 3.9}, "without_it_on_the_same_k_points": {"sizes_of_spin_moments_μB": {"Ce": 1.01, "Pa": 0.93}, "net_spin_moment_μB_per_formula_unit": 4.0}, "list_of_orders": [{"order": "Ce opposed to Pa (spins opposed in none of the Ce–Ce pairs at 4.25 Å, none at 6.83 Å and all of the Ce–Pa pairs at 4.25 Å)", "energy_meV_per_magnetic_atom": 0}, {"order": "spins opposed in none of the Ce–Ce pairs at 4.25 Å, all at 6.83 Å and none of the Ce–Pa pairs at 4.25 Å", "energy_meV_per_magnetic_atom": 0.2}, {"order": "spins opposed in 2/3 of the Ce–Ce pairs at 4.25 Å, 2/3 at 6.83 Å and 1/3 of the Ce–Pa pairs at 4.25 Å", "energy_meV_per_magnetic_atom": 0.3}]}, "structure": {"cell": {"a": 8.5, "c": 19.111}, "sites": [["Li", "9d", 0.5, 0, 0.5], ["Ce", "9e", 0.5, 0, 0], ["Pa", "3a", 0, 0, 0], ["Se", "6c", 0, 0, 0.247], ["Se", "18h", 0.1606, 0.8394, 0.0845]], "relaxed_in": "r²SCAN+rVV10", "starting_structure": "a calculated one from the Alexandria database"}, "ground_state": {"method": "r²SCAN+rVV10", "program": "dft", "energy_above_hull_meV_per_atom": 47}, "notes_on_the_results": {"notes": ["By their coarse meshes of k-points, the list's energies can be several meV off.", "The lowest orders that were compared lie within 1 meV per magnetic atom of each other, so in this method the crystal would order only below about 10 K, if at all, unless other pairs of spins couple more strongly.", "The magnetic order is undecided, since the lowest states are too close to rank with confidence. One of them has opposed spins and no net moment, and the values are for another.", "This is the lowest state found from seven collinear starts. The list's distances and energies, per Ce or Pa atom, are from rougher runs with fewer k-points, on the structure relaxed from parallel spins. With the full k-points, and relaxed only where that promised a gain, the best other state (spins opposed in none of the Ce–Ce pairs at 4.25 Å, all at 6.83 Å and none of Ce–Pa at 4.25 Å) lies 0.1 meV per Ce or Pa atom higher. The gap depends on the order: in r²SCAN+rVV10 and on the same k-points, another state, with opposed spins and no net moment, has a gap that is 0.10 eV wider. The list leaves out further states, from +0.7 up."]}}